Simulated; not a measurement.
{"formula": "FeP4", "space_group": "P2_1/c", "property": "the gap in a hybrid whose share of exact exchange follows the crystal's screening", "method": {"name": "a dielectric-dependent hybrid, starting from the crystal as relaxed in r²SCAN", "program": "dft", "run_in": "DD-r²SCANH", "in_general": "DD-r²SCANH is r²SCAN with a share 1/ε∞ of exact exchange at every range. Elements beyond Ni bring spin–orbit coupling, except beside some lanthanides. Zero-point motion, narrowing wide gaps by up to 1 eV, is omitted. Allowing for both, over 39 solids (Riemelmoser et al., 2026, Nat. Commun. 17, 8323) its mean error was 0.1 eV for gaps under 4.5 eV and 0.4 above. HSE06 rivals it only below 2 eV. The DFT code gives the permittivity and the levels, and our own scripts find the band edges among them.", "caveats": ["If this gap lies between the filled and the empty d levels of Fe, a hybrid may overstate it, since in pyrite HSE06 sets such levels over 1 eV farther apart than GW does (Zhang and Jiang, 2021, Front. Chem. 9, 747972).", "This hybrid has no fitted number, but its authors chose r²SCAN as its base by agreement with measured band gaps, and this crystal may have been among those compared."]}, "notes": ["The DFT code calculated the crystal as relaxed in r²SCAN, with no atom moved, in the dielectric-dependent hybrid DD-r²SCANH, which here is r²SCAN with 6.2% exact exchange at every range.", "If this gap lies between the filled and the empty d levels of Fe, a hybrid may overstate it, since in pyrite HSE06 sets such levels over 1 eV farther apart than GW does (Zhang and Jiang, 2021, Front. Chem. 9, 747972)."], "structure": {"cell": {"a": 4.615, "b": 13.641, "c": 6.997, "beta": 101.57}, "sites": [["Fe", "2a", 0, 0, 0], ["Fe", "4e", 0.1426, 0.1695, 0.3812], ["P", "4e", 0.0725, 0.7249, 0.8644], ["P", "4e", 0.1961, 0.5535, 0.2506], ["P", "4e", 0.2636, 0.6129, 0.6953], ["P", "4e", 0.3455, 0.1072, 0.1465], ["P", "4e", 0.3686, 0.056, 0.5706], ["P", "4e", 0.4927, 0.2195, 0.9686]], "relaxed_in": "r²SCAN", "starting_structure": "a calculated one from the Materials Project"}, "values": {"band_gap_by_DD-r²SCANH_in_eV": 1.69, "excess_of_the_least_direct_gap_over_the_band_gap_by_DD-r²SCANH_in_eV": 0.04, "electronic_permittivity_by_r²SCAN": 16.26}, "notes_on_the_results": {"notes": ["That share is the inverse of the electronic permittivity, which by perturbation theory in r²SCAN is 16.3, the mean of the principal values 16.0, 16.2 and 16.6.", "Band gap in DD-r²SCANH, without spin–orbit coupling: 1.69 eV, indirect, from a point near k = (0.18, 0, −0.43) to a point near k = (0.22, 0, −0.28). At their nearest, the two edges' k-points lie 0.16 Å⁻¹ apart. The least direct gap is 1.72 eV, at a point near k = (0.22, 0, −0.32). Here k is in the reciprocal axes of the conventional cell."]}, "run_times": {"this_calculation": ["r²SCAN DFPT permittivity and Born charges with their ground state (30 atoms, 56 k-points, further k-points of its own for the field's response): 98 s on 16 vCPUs (AMD EPYC).", "r²SCAN-based global hybrid single point with band energies (30 atoms, 36 k-points, bands at 9 k-points): 3.4 min on 32 vCPUs (Intel Xeon).", "Together these used 2.2 vCPU-hours."]}}